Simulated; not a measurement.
{"formula": "Sc3In", "space_group": "Pm-3m", "property": "surface energy and work function", "of": {"face": "(1 1 0)", "terminations": ["ScIn, with 2 Sc at 1.60 Å beneath it as cut", "2 Sc, with ScIn at 1.60 Å beneath it as cut"]}, "method": {"name": "r²SCAN on a slab", "program": "dft", "known_error": "In our r²SCAN tests on four faces of Fe and Ni, work functions were 0.25 to 1.0 eV too low, and Fe's mean surface energy matched measurement; other magnets' are untested."}, "notes": ["Those differ slightly, which adds to the error of any difference between the runs, and can by itself fail a check.", "The slab was started in the crystal's magnetic order, and no other was tried at the face.", "The surface stress is rough: in our test on one face of a metal, it went from 0.8 to 1.9 N/m with the mesh and the thickness.", "The moments are sizes, for each element's outermost atoms, however deep those lie. Each is within a sphere whose radius is about 0.4 of its atom's shortest bond, so a change in that bond at the face changes the value by that alone.", "The cut breaks 20.7 Sc–In (3.20 Å) and 20.7 Sc–Sc (3.20 Å) bonds per nm², for the two new faces together.", "The slab's two sides differ, so its energy and stress are their means, and any pair of numbers is in the order of the terminations.", "The slab is bare and stoichiometric. A learned potential (PET-OMat) chose its cut and starting positions, from which r²SCAN relaxed it, with its middle held. A reconstruction may have been missed, and no other thickness was tried.", "The remaining notes are on the crystal's structure and ground state.", "A real form can lie above another if it is made at high pressure or temperature. DFT can also misrank two forms, as r²SCAN puts rutile above anatase, and hcp Co above bcc.", "r²SCAN can give a metal moments that are too large, or that the real one lacks, and can choose the wrong order."], "values": {"mean_surface_energy_J_per_m2": 1.46, "work_function_eV": [3.57, 3.18], "mean_tensile_surface_stress_averaged_over_directions_N_per_m": 1.0, "outer_atoms_move_out_from_slab_middle_A": [{"Sc": 0.0, "In": -0.21}, {"Sc": -0.04}], "moment_within_spheres_of_topmost_atoms_μB": [{"Sc": 0.2}, {"Sc": 0.53}], "their_moment_within_spheres_in_the_crystal_μB": [{"Sc": 0.48}, {"Sc": 0.48}]}, "structure": {"cell": {"a": 4.525}, "sites": [["Sc", "3c", 0, 0.5, 0.5], ["In", "1a", 0, 0, 0]], "relaxed_in": "r²SCAN", "starting_structure": "a calculated one from the Materials Project", "slab": {"atoms": 16, "thickness_A": 12.8, "surface_cell": {"a": 4.52, "b": 6.4, "gamma": 90.0}}}, "ground_state": {"method": "r²SCAN", "program": "dft", "energy_above_hull_meV_per_atom": 17, "magnetic_order": "ferromagnetic"}, "notes_on_the_results": {"notes": ["Another cut of this face gives 1.43 J/m².", "The remaining notes are on the crystal's structure and ground state.", "The crystal lies 17 meV per atom above another structure of this formula, a measured one (COD 2310365) in space group P6_3/mmc."]}, "run_times": {"this_property": ["The learned potential PET-OMat, first guess at the structure, which DFT may not use (4 atoms): 8 s on 4 vCPUs (AMD EPYC).", "The learned potential PET-OMat, screening and relaxations of candidate slabs, 3 runs (at most 96 atoms): from 13 s (1 face) to 78 s (9 faces) on 16 vCPUs (AMD EPYC), summing to 1.8 min.", "r²SCAN relaxation in a fixed cell (12 atoms, 64 k-points, spin-polarised, cell with vacuum, 4 steps): 78 s on 4 vCPUs (Intel Xeon 6975P-C).", "r²SCAN relaxation in a fixed cell (32 atoms, 24 k-points, spin-polarised, cell with vacuum, 4 steps): 1.9 min on 16 vCPUs (AMD EPYC).", "r²SCAN single point, 4 runs (spin-polarised): from 38 s (4 atoms, 2,160 k-points) to 4.7 min (8 atoms, 1,134 k-points) on 4 vCPUs, summing to 7.0 min.", "r²SCAN single point (32 atoms, 54 k-points, spin-polarised, cell with vacuum): 7 s on one H100 GPU.", "r²SCAN single point (16 atoms, 81 k-points, spin-polarised, cell with vacuum): 26 s on 16 vCPUs (Intel Xeon).", "r²SCAN relaxation in a fixed cell (16 atoms, 48 k-points, spin-polarised, cell with vacuum, 4 steps): 5.5 min on 4 vCPUs (Intel Xeon Platinum 8259CL).", "r²SCAN single point, 2 runs (spin-polarised): 84 s (4 atoms, 2,268 k-points) and 4.7 min (16 atoms, 108 k-points, cell with vacuum) on 4 vCPUs (Intel Xeon).", "r²SCAN relaxation in a fixed cell (16 atoms, 36 k-points, spin-polarised, cell with vacuum, 4 steps): 71 s on 16 vCPUs (AMD EPYC).", "Together these used 2.8 vCPU-hours and 7 s of an H100.", "These runs were for 4 cuts of its faces together."]}}